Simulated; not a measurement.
{"formula": "BaAgAs", "space_group": "P6_3/mmc", "property": "point defect", "of": {"defect": "La on Ba's site"}, "method": {"name": "r²SCAN+rVV10 supercell at one k-point, searched from several starting structures in PBEsol, corrected for its size, and set against HSE06's band edges", "program": "VASP 6.6.1, with our DFT code for the band edges and the permittivity, and pydefect 0.10.1 for the correction"}, "notes": ["Only the nearest neighbours are listed, so longer bonds may be left out."], "caution": "Some of these results are doubtful; see the notes after them.", "structure": {"cell": {"a": 4.607, "c": 8.91}, "sites": [["Ba", "2a", 0, 0, 0], ["Ag", "2c", "1/3", "2/3", 0.25], ["As", "2d", "1/3", "2/3", 0.75]], "relaxed_in": "r²SCAN+rVV10", "starting_structure": "a measured one from the Crystallography Open Database"}, "values": {"host_band_gap_eV": 0.69, "stable_charges": [1, 0], "transition_levels": [{"charges": "+1/0", "above_valence_band_eV": 0.69, "below_conduction_band_eV": 0.0, "kind": "shallow donor"}], "formation_energy_with_fermi_level_at_valence_band_top_eV": {"+1": 0.59, "0": 1.28}, "formation_energy_with_fermi_level_in_mid_gap_eV": 0.93, "growth_for_these_energies": {"favours_the_defect": "most", "chemical_potentials_from_elements_at_0_K_eV": {"La": -2.05, "Ba": -1.23}, "in_equilibrium_with": ["elemental Ag", "solid LaAs from the Materials Project"]}}, "ground_state": {"method": "r²SCAN+rVV10", "program": "our DFT code", "energy_above_hull_meV_per_atom": 0, "magnetic_order": "none"}, "notes_on_the_results": {"notes": ["Charges from +1 to −1 were calculated, in a supercell of 48 atoms whose images lie 12.0 Å apart. There, at one mean-value k-point, away from Γ, VASP relaxed ten defect structures with PBEsol, and then, with r²SCAN+rVV10, the best at each charge that the defect held. A relaxation stops, often at its first step in the second functional, once it is predicted to gain under 4 meV more in the first or 8 meV in the second, and that gain is counted. One that runs out of steps may have up to 50 meV left. The size correction (after Kumagai and Oba) uses a static permittivity of 20 to 22 by axis, from our DFT code's perturbation theory with r²SCAN. That functional gives this crystal a direct gap of only 0.41 eV, so the permittivity is a rough one, from a coarse k-mesh that avoids the points of high symmetry.", "Aligned by the mean electrostatic potential, HSE06's valence-band top lies 0.20 eV below r²SCAN+rVV10's, and its conduction-band bottom 0.19 eV above r²SCAN+rVV10's, whose gap is 0.30 eV with the supercell's settings. Unless it is said below, a deep level stays put while those edges move, so its depth changes by that edge's shift.", "The level (+1/0) is shallow: no deeper state of its electron was found by a search that began in PBEsol, and a hydrogen-like model with a calculated band mass of 0.081 free-electron masses binds it by under 0.01 eV.", "At a charge of +1, it has 6 As at 3.30 to 3.33 Å, 6 Ag at 3.41 Å and 8 Ba at 4.42 to 4.65 Å, where Ba had 6 Ag at 3.47 Å, 6 As at 3.47 Å and 8 Ba at 4.45 to 4.61 Å.", "Where La has a partly filled d or f shell, its levels are less sure, since r²SCAN misplaces such a shell. At a charge of −1 the extra electrons spread widely from each of the search's usual starting structures that settled in PBEsol, whose conduction band lies too low. So four distorted starting structures were relaxed again at a k-point where that band lies 0.17 eV higher. None gave a settled structure with those electrons localised in the gap. A DX centre isn't ruled out.", "With the Fermi level at the valence-band top, the formation energy is 2.54 eV at a charge of −1. By these runs that charge is never stable, and in a larger cell the defect may not keep it.", "The remaining notes are on the crystal's structure and ground state.", "In r²SCAN+rVV10, a gap as narrow as this crystal's is often half the real one, or less."], "on_the_method": {"known_error": "Twenty donors' levels were 0.15 eV from measured ones on average, but the seven deeper than 0.1 eV were 0.4 off and the worst 1.4; formation energies were 0.5 eV off for Schottky and Frenkel pairs, nearly all in halides, and a like calculation of neutral oxygen vacancies was 0.8 eV off."}}, "run_times": {"this_property": ["Our DFT code, r²SCAN single point, 2 runs (6 atoms): 6 s (75 k-points) and 8 s (320 k-points) on 4 vCPUs (AMD EPYC).", "Our DFT code, r²SCAN single point with band energies, 2 runs (6 atoms, 196 k-points): 8 s (bands at 3 k-points) and 19 s (bands at 76 k-points) on 4 vCPUs (AMD EPYC).", "Our DFT code, HSE06 single point (6 atoms, 108 k-points): 23 s on 16 vCPUs (Intel Xeon).", "Our DFT code, r²SCAN single point with band energies (6 atoms, 196 k-points, bands at 4 k-points): 10 s on 4 vCPUs (Intel Xeon).", "Our DFT code, r²SCAN DFPT permittivity and Born charges with their ground state (6 atoms, 75 k-points): 5.0 min on 4 vCPUs (Intel Xeon).", "Our DFT code, r²SCAN DFPT Γ-point phonons with their ground state (6 atoms, 75 k-points): 16 min on 4 vCPUs (Intel Xeon).", "pydefect, finite-size charge corrections, 10 runs: 1 to 4 s each on 4 vCPUs (AMD EPYC), summing to 25 s.", "Its runs, timed or not, include those on the perfect crystal, and any on an element, but not those behind its hull of competing phases."]}}